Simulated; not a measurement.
{"material": "amorphous SiO₂/largely crystalline HfO₂ with an oxide layer of 75% Sr and 25% B", "family": "dipole layers between amorphous silica and largely crystalline hafnia", "design": {"dopant": "B", "codopant": "Sr", "share": 75}, "added_cations_1e14_per_cm2": {"B": 1.81, "Sr": 5.44}, "method": "Learned potentials made this structure. NEP89 quenched the two films, and PET-MAD relaxed them, and then, with every mass set to 25 u, melted the middle of the stack at 5000 K, held it at 3200 K for 4.5 ps, cooled it to 1400 K in 9 ps and then to 100 K, and relaxed it. r²SCAN at 500 eV (PAW, Γ point, dipole correction) then relaxed it for up to 12 steps, towards 0.12 eV/Å. Atoms tagged 0 stayed where the potentials put them, and those tagged 2 moved as one body. The undoped stacks' and crystalline oxides' values were calculated beforehand in the DFT code, with the same PAW files. A threshold shift is the vacuum step of a blank, which is the same stack with a layer of HfO₂, less this stack's.", "check_against_measurements": "This method missed its check: for six elements, differences between mean shifts were 0.32 V off, where 0.25 was allowed and predicting no change gives 0.44. That supports a large change's direction, and not its size. The other quantities are unchecked. No measured shift was compared for B. Measured with Sr alone, in other stacks: the most negative of five caps of unknown dose (Kirsch et al., Applied Physics Letters, 2008), whose shifts were 0.25 to 0.6 V in size (Sivasubramani et al., VLSI Symposium 2007).", "limits": "There is no silicon channel, gate metal or fixed charge, and the layer was put at the interface by hand. The potentials have no explicit long-range electrostatics. PET-MAD's energies favour large dipoles more than r²SCAN's do, so it probably exaggerates differences between layers. The slab's free faces can set its gap. The melt's height is fixed by an assumed volume for each oxide, which the added thickness mostly repeats.", "note": "This is one small glass. Its step scatters from glass to glass by 0.6 to 1.2 V, depending on the layer, so only the mean of many is a prediction. A state's shares are as the DFT code divides it among the atoms, and another division would give other shares.", "zero_of_the_shifts": "The blank only adds HfO₂ to HfO₂, which should shift nothing, yet its vacuum step lies 0.26 ± 0.05 V from that of the stack with no layer, for an unknown cause. So the zero of these shifts is unsure by about that much, and those from the blank were mostly more negative than the measured ones.", "threshold_shift_of_all_cells_V": {"mean": -0.932, "standard_error": 0.089, "cells": 127, "mean_from_the_stack_with_no_layer": -0.661}, "r2SCAN": {"vacuum_step_hafnia_less_silica_eV": -2.154, "slab_gap_eV": 3.349, "highest_filled_state_shares": {"O": 0.95, "Si": 0.03, "Hf": 0.01, "Sr": 0.01, "B": 0.0}, "lowest_empty_state_shares": {"O": 0.41, "Si": 0.0, "Hf": 0.59, "Sr": 0.0, "B": 0.0}, "threshold_shift_V": 0.653, "largest_force_left_eV_per_angstrom": 0.15, "dopants": {"B": {"effective_coordination_number": 2.94, "oxygen_bond_angstrom": 1.379, "share_of_its_oxygens_on_Si": 0.33, "share_of_its_oxygens_on_Hf": 0.5}, "Sr": {"effective_coordination_number": 5.06, "oxygen_bond_angstrom": 2.492, "share_of_its_oxygens_on_Si": 0.46, "share_of_its_oxygens_on_Hf": 0.67}}, "Si_O_Si_bridges": 41, "oxygens_on_one_Si": 14, "O_O_bonds": 0}, "structure_from_the_learned_potentials": {"cell_angstrom": [10.5, 10.5, 29.0], "elements": "O Si O O O O Si O O O Si O O O Si O O Si O Si O Si O O O Si O Si Si O Si Si O O O O Si O O O O O Si O O O O O Si Si Si Si O O O O O O O O Si O O Si Si Si O O Si O Si O O Hf O Hf Hf Hf Hf O Hf O Hf Hf O O Hf O Hf O Hf O Hf O O Hf O O O Hf O Hf O O O O O O O O O O Hf O O O O O O O O O O O Hf Hf Hf O Hf O O Hf O O O O Hf O Hf O Hf O O O Sr O O O O B Sr Sr Sr O B O Sr O Sr O O", "tags": "01010000100110100100010101110100001000111101111011010101101111101001001111221122122112121211222211111221222112212122211112221221111212111222212111111111111111111", "positions_angstrom": [[2.121, 7.28, 5.263], [7.169, 7.742, 9.634], [10.264, 1.556, 7.998], [1.719, 6.812, 12.399], [2.691, 8.242, 7.753], [8.355, 8.876, 6.818], [4.831, 10.38, 6.147], [0.05, 10.174, 6.037], [7.398, 3.586, 12.441], [6.27, 8.581, 8.386], [0.687, 0.964, 6.774], [2.668, 9.108, 11.402], [9.223, 5.088, 11.323], [10.127, 7.461, 5.634], [2.358, 7.554, 11.099], [0.096, 8.623, 8.05], [5.405, 4.219, 6.413], [4.992, 5.937, 10.181], [1.073, 3.748, 7.603], [0.381, 2.865, 8.757], [3.674, 9.359, 5.568], [8.625, 4.949, 9.795], [3.021, 3.514, 5.74], [5.555, 1.318, 13.258], [0.8, 4.905, 5.279], [5.462, 3.356, 16.215], [8.851, 2.611, 15.675], [9.004, 4.002, 12.52], [0.868, 6.426, 5.847], [6.06, 7.053, 10.612], [1.425, 3.586, 6.028], [3.498, 0.993, 8.37], [4.831, 1.484, 5.673], [4.603, 10.494, 7.739], [7.968, 8.751, 10.606], [6.742, 6.724, 6.656], [9.913, 8.779, 6.588], [4.023, 2.496, 7.972], [3.119, 0.647, 9.892], [5.472, 3.939, 17.78], [9.353, 4.638, 13.942], [3.693, 7.447, 14.093], [6.857, 8.356, 6.9], [3.549, 6.56, 10.562], [8.566, 0.486, 11.896], [9.61, 3.966, 9.014], [5.704, 2.112, 11.018], [1.055, 6.288, 7.466], [2.418, 4.057, 15.454], [7.553, 9.681, 11.891], [1.317, 7.613, 8.356], [10.026, 1.024, 12.344], [0.813, 2.128, 5.625], [1.295, 2.735, 10.024], [2.126, 0.716, 7.517], [2.828, 1.2, 12.403], [9.956, 2.676, 12.263], [6.137, 9.443, 5.904], [5.067, 4.603, 11.161], [1.268, 7.386, 9.932], [2.302, 0.228, 11.253], [6.576, 4.229, 15.463], [7.229, 4.093, 9.901], [5.452, 5.758, 7.026], [6.379, 3.559, 11.157], [3.242, 7.932, 6.235], [4.287, 6.706, 6.42], [8.2, 6.47, 9.24], [4.372, 2.923, 6.428], [5.309, 5.519, 8.633], [2.313, 6.679, 13.905], [0.651, 0.319, 11.394], [4.66, 1.945, 19.8], [8.484, 4.728, 15.75], [2.64, 3.274, 21.716], [4.391, 4.688, 22.202], [4.608, 5.855, 18.229], [9.392, 3.255, 19.192], [4.39, 9.936, 22.215], [6.145, 5.8, 21.921], [6.141, 8.187, 19.635], [9.639, 3.271, 21.72], [0.89, 4.686, 22.202], [2.697, 8.164, 19.683], [4.24, 4.476, 19.934], [2.64, 0.548, 21.919], [9.802, 8.118, 19.596], [4.389, 8.562, 23.687], [0.889, 0.17, 18.26], [7.886, 3.313, 23.674], [3.07, 7.966, 16.254], [8.199, 6.613, 15.56], [9.641, 2.02, 23.304], [2.64, 8.522, 21.732], [4.387, 3.316, 23.672], [0.892, 9.934, 22.215], [2.32, 5.028, 14.13], [7.986, 7.655, 20.056], [10.346, 1.899, 17.916], [0.812, 5.708, 18.254], [1.419, 7.354, 15.109], [7.892, 4.686, 22.205], [0.89, 6.12, 23.732], [6.867, 9.766, 18.58], [4.391, 0.877, 23.732], [6.138, 3.276, 21.718], [6.138, 8.524, 21.732], [0.944, 4.086, 19.711], [7.848, 4.429, 20.092], [0.891, 0.876, 23.733], [0.893, 3.315, 23.672], [4.356, 6.472, 16.351], [2.641, 7.267, 23.311], [6.226, 6.887, 18.136], [7.896, 6.12, 23.735], [9.64, 0.543, 21.924], [6.143, 0.549, 21.921], [1.794, 4.617, 16.812], [9.504, 4.589, 17.702], [2.384, 1.501, 18.489], [0.922, 9.604, 20.058], [9.642, 5.798, 21.917], [9.639, 8.52, 21.73], [4.39, 6.122, 23.731], [6.245, 3.184, 19.608], [7.889, 9.934, 22.217], [6.141, 2.024, 23.302], [2.489, 9.227, 17.945], [2.931, 2.917, 19.734], [0.708, 10.391, 16.31], [7.746, 2.096, 19.038], [2.641, 2.025, 23.301], [4.367, 9.526, 20.082], [2.639, 5.801, 21.916], [2.637, 6.713, 18.105], [4.329, 9.403, 15.9], [0.038, 1.699, 15.696], [7.891, 0.875, 23.737], [9.642, 7.267, 23.311], [0.891, 8.562, 23.687], [6.142, 7.269, 23.313], [4.391, 7.044, 19.892], [7.886, 8.56, 23.688], [10.21, 7.284, 17.781], [6.105, 7.632, 14.932], [5.59, 1.768, 16.221], [1.67, 2.664, 15.05], [8.05, 9.92, 16.499], [3.974, 3.621, 15.583], [5.748, 1.074, 11.961], [3.67, 0.908, 14.595], [2.54, 3.55, 11.709], [9.69, 8.447, 15.372], [6.104, 10.327, 11.485], [8.045, 9.88, 17.838], [7.578, 9.066, 13.379], [7.389, 0.93, 14.698], [10.155, 0.679, 13.946], [4.636, 0.282, 17.977], [0.942, 6.903, 20.0], [9.283, 9.843, 18.564]]}, "structure_after_r2SCAN": {"cell_angstrom": [10.5, 10.5, 29.0], "elements": "O Si O O O O Si O O O Si O O O Si O O Si O Si O Si O O O Si O Si Si O Si Si O O O O Si O O O O O Si O O O O O Si Si Si Si O O O O O O O O Si O O Si Si Si O O Si O Si O O Hf O Hf Hf Hf Hf O Hf O Hf Hf O O Hf O Hf O Hf O Hf O O Hf O O O Hf O Hf O O O O O O O O O O Hf O O O O O O O O O O O Hf Hf Hf O Hf O O Hf O O O O Hf O Hf O Hf O O O Sr O O O O B Sr Sr Sr O B O Sr O Sr O O", "tags": "01010000100110100100010101110100001000111101111011010101101111101001001111221122122112121211222211111221222112212122211112221221111212111222212111111111111111111", "positions_angstrom": [[2.121, 7.28, 5.263], [7.231, 7.739, 9.556], [10.264, 1.556, 7.998], [1.836, 6.752, 12.401], [2.691, 8.242, 7.753], [8.355, 8.876, 6.818], [4.831, 10.38, 6.147], [0.05, 10.174, 6.037], [7.493, 3.539, 12.368], [6.27, 8.581, 8.386], [0.687, 0.964, 6.774], [2.74, 9.047, 11.371], [9.234, 5.099, 11.238], [10.127, 7.461, 5.634], [2.404, 7.499, 11.074], [0.096, 8.623, 8.05], [5.405, 4.219, 6.413], [5.066, 5.98, 10.173], [1.073, 3.748, 7.603], [0.381, 2.865, 8.757], [3.674, 9.359, 5.568], [8.64, 4.946, 9.718], [3.021, 3.514, 5.74], [5.698, 1.211, 13.112], [0.8, 4.905, 5.279], [5.798, 3.249, 15.926], [9.144, 2.632, 15.563], [9.11, 3.975, 12.412], [0.868, 6.426, 5.847], [6.161, 7.079, 10.604], [1.425, 3.586, 6.028], [3.498, 0.993, 8.37], [4.831, 1.484, 5.673], [4.603, 10.494, 7.739], [8.105, 8.777, 10.409], [6.742, 6.724, 6.656], [9.913, 8.779, 6.588], [4.023, 2.496, 7.972], [3.187, 0.677, 9.91], [5.688, 3.712, 17.528], [9.516, 4.648, 13.796], [4.043, 7.091, 13.883], [6.857, 8.356, 6.9], [3.614, 6.573, 10.499], [8.665, 0.529, 11.729], [9.601, 3.934, 8.965], [5.615, 2.205, 10.967], [1.055, 6.288, 7.466], [2.762, 3.833, 15.324], [7.655, 9.736, 11.646], [1.317, 7.613, 8.356], [10.136, 1.007, 12.214], [0.813, 2.128, 5.625], [1.32, 2.74, 10.004], [2.126, 0.716, 7.517], [2.884, 1.077, 12.416], [10.036, 2.648, 12.161], [6.137, 9.443, 5.904], [5.194, 4.694, 11.207], [1.283, 7.364, 9.934], [2.368, 0.148, 11.234], [6.902, 4.258, 15.331], [7.245, 4.088, 9.832], [5.452, 5.758, 7.026], [6.439, 3.581, 11.118], [3.242, 7.932, 6.235], [4.287, 6.706, 6.42], [8.219, 6.452, 9.144], [4.372, 2.923, 6.428], [5.309, 5.519, 8.633], [2.573, 6.469, 13.824], [0.73, 0.27, 11.263], [5.333, 1.862, 19.596], [8.841, 4.718, 15.666], [3.366, 3.138, 21.448], [5.117, 4.552, 21.934], [5.223, 5.739, 17.97], [10.038, 3.172, 18.964], [5.116, 9.799, 21.948], [6.871, 5.664, 21.654], [6.879, 7.993, 19.34], [10.365, 3.134, 21.452], [1.616, 4.549, 21.934], [3.401, 8.093, 19.411], [4.989, 4.409, 19.761], [3.366, 0.412, 21.652], [10.513, 8.058, 19.355], [5.115, 8.425, 23.419], [1.643, 0.098, 17.985], [8.612, 3.176, 23.407], [3.716, 7.889, 15.984], [8.589, 6.62, 15.413], [10.367, 1.883, 23.036], [3.366, 8.386, 21.464], [5.113, 3.18, 23.405], [1.617, 9.797, 21.948], [2.489, 4.831, 14.037], [8.705, 7.616, 19.855], [10.954, 1.764, 17.755], [1.464, 5.635, 18.045], [1.877, 7.212, 15.099], [8.618, 4.55, 21.938], [1.616, 5.984, 23.465], [7.602, 9.519, 18.102], [5.117, 0.741, 23.464], [6.864, 3.139, 21.45], [6.864, 8.387, 21.464], [1.618, 4.021, 19.512], [8.534, 4.31, 19.853], [1.617, 0.74, 23.466], [1.619, 3.178, 23.405], [5.185, 6.604, 16.19], [3.367, 7.131, 23.043], [7.026, 6.381, 18.158], [8.622, 5.983, 23.468], [10.366, 0.406, 21.656], [6.868, 0.412, 21.654], [2.583, 4.453, 16.786], [10.157, 4.522, 17.49], [3.096, 1.451, 18.196], [1.653, 9.519, 19.791], [10.368, 5.662, 21.65], [10.365, 8.383, 21.463], [5.116, 5.985, 23.463], [6.869, 3.141, 19.34], [8.615, 9.797, 21.95], [6.867, 1.888, 23.035], [3.237, 9.18, 17.687], [3.644, 2.887, 19.416], [1.392, 10.288, 16.067], [8.339, 2.06, 18.682], [3.367, 1.888, 23.034], [5.118, 9.408, 19.81], [3.365, 5.664, 21.649], [3.267, 6.667, 17.827], [4.881, 9.339, 15.507], [0.174, 1.463, 15.635], [8.617, 0.738, 23.469], [10.368, 7.13, 23.043], [1.617, 8.425, 23.419], [6.868, 7.133, 23.045], [5.056, 6.962, 19.587], [8.612, 8.424, 23.421], [10.822, 7.203, 17.562], [6.523, 7.2, 14.2], [6.012, 1.677, 15.95], [1.852, 2.522, 15.095], [9.027, 10.396, 16.322], [4.341, 3.424, 15.166], [5.818, 1.07, 11.803], [3.852, 0.803, 14.541], [2.912, 3.307, 11.5], [10.212, 8.338, 15.31], [6.236, 10.413, 11.182], [8.827, 9.96, 17.6], [7.654, 9.067, 13.101], [7.65, 0.814, 14.431], [10.287, 0.591, 13.788], [5.352, 0.174, 17.737], [1.634, 6.823, 19.754], [9.988, 9.801, 18.394]]}, "run_times": ["melt and quench of 2 cells with the learned potential PET-MAD, 64 runs (161 atoms): 2,542 to 6,473 s each on 4 vCPUs (AMD EPYC, Intel Xeon).", "r²SCAN relaxation, 127 runs (161 atoms): 115 to 875 s each on 16 vCPUs (AMD EPYC, Intel Xeon).", "HSE06 single point, 4 runs (161 atoms): 391 to 465 s each on 16 vCPUs (AMD EPYC)."]}